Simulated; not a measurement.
{"formula": "HfZr2In", "space_group": "P4/mmm", "property": "Bader charges", "method": {"name": "r²SCAN, with Bader's analysis of the density", "program": "our DFT code", "known_error": "In our tests on over 100 crystals, our DFT code's and VASP's mean charges of an element differed by 0.01 e in the median, and by about 0.3 e at most, in perchlorates, where our DFT code's match a calculation with all the electrons."}, "notes": ["A Bader charge is not an oxidation state: in a salt it's usually smaller, and in an alloy it also counts how the atoms share the space.", "Our own script averages the atoms' charges, and gives any maximum of the density on a bond between two like atoms of a non-metal or metalloid to those atoms.", "Electrons between the atoms, as in an electride, count as an atom's unless the density has a maximum there.", "The values leave out spin–orbit coupling."], "values": {"mean_charges_e": {"Hf": 0.29, "Zr": 0.56, "In": -1.41}, "mean_basin_volumes_Å3": {"Hf": 21.4, "Zr": 19.5, "In": 27.7}}, "structure": {"cell": {"a": 4.455, "c": 4.436}, "sites": [["Hf", "1a", 0, 0, 0], ["Zr", "2e", 0, 0.5, 0.5], ["In", "1c", 0.5, 0.5, 0]], "relaxed_in": "r²SCAN", "starting_structure": "a calculated one from the Open Quantum Materials Database"}, "ground_state": {"method": "r²SCAN", "program": "our DFT code", "energy_above_hull_meV_per_atom": 6, "magnetic_order": "none"}, "run_times": {"this_property": ["Our DFT code, r²SCAN single point with Bader charges (4 atoms, 2,420 k-points): 19 s on 4 vCPUs (AMD EPYC)."]}}